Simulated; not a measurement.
{"material": "P4₂/mnm RuO₂(100) on Pm-3m SmRh(110)", "family": "joints between two conductors", "design": {"substrate": "SmRh", "film": "RuO2", "fit": 1}, "method": "One abrupt interface between two stoichiometric slabs in vacuum, at 0 K, with the film strained to the substrate. Indices are on the axes of each space group's standard setting. Each crystal was relaxed beforehand in r²SCAN+rVV10 in VASP. The learned potential PET-MAD ranked its faces and endings, and with D3 chose the arrangement, and but for magnetic metals and some other magnets set the film's thinning and inner displacements and each slab's far face, which DFT holds as they are. r²SCAN+rVV10 in our DFT code (PAW, 480 eV, dipole correction) relaxed up to 6 Å on each side of the interface, and the same atoms of each slab alone, for up to three pairs of endings. The values are those of the pair with the highest work of separation less the cost of its two cuts, which is the potential's less what the bare slabs gain in DFT.", "check_against_measurements": {"summary": "The works were compared with published values for 30 pairs. The 6 pairs of solid elements, whose values rest on estimated surface energies, were 0.27 J/m² off (root mean square), but the 24 of a metal on a carbide, nitride or boride, mostly measured as liquid drops and then raised by 28% (the median by which the solid metals' calculated surface energies exceed their liquids' measured surface tensions), were 1.3 J/m² too high on average, and their differences hardly beat predicting none (1.15 against 1.26 J/m²). The work functions of 41 faces, nearly all of elements, were 0.31 eV off, and 0.11 eV too low on average. Works between other compounds, and the distance, are unchecked. About a fifth of the library was added after this comparison: most of its magnets, ordered alloys and semimetals, every crystal of over 24 atoms, and those with Pr, Nd or a noble gas.", "properties": {"work of separation": {"bar": "missed, with an error in a change of 1.18 J/m², against a bar of 0.45 and 1.44 for predicting no change", "least_change_taken_as_resolved": "1.45 J/m²"}, "contact potential": {"bar": "missed, with an error in a change of 0.41 eV, against a bar of 0.30 and 0.82 for predicting no change", "least_change_taken_as_resolved": "0.45 eV"}}}, "warnings": ["The 4f electrons of Sm are held in the core, as for a trivalent atom, by pslibrary's PAW files with an added f projector that was set by agreement with VASP.", "Nothing tests whether the two crystals would react, or whether this interface could be grown. Other faces, endings or oxygen contents can give very different values."], "caution": "Some of these results are doubtful; see the notes after them.", "substrate": {"formula": "SmRh", "space_group": "Pm-3m", "lattice_lengths_A": [3.468, 3.468, 3.468], "face": "(110)", "cells_in_the_ending": 1, "outer_planes_before_relaxing": "SmRh, SmRh at 2.5 Å", "bare_work_function_eV": 3.46}, "film": {"formula": "RuO2", "space_group": "P4_2/mnm", "lattice_lengths_A": [4.469, 4.469, 3.11], "face": "(100)", "cells_in_the_ending": 1, "outer_planes_before_relaxing": "O, Ru at 0.9 Å, O at 1.7 Å, O at 2.2 Å", "note": "The lattice lengths are the unstrained crystal's, and the bare levels the strained film's.", "bare_work_function_eV": 5.86}, "fit": "4 cells of RuO₂(100) on 3 of SmRh(110), with [001] along [1-11], in 51.0 Å² and 102 atoms; the film is strained by −3.4% and −4.9% in the plane and +5.5% along its normal", "values": {"work_of_separation_J_per_m2": 3.47, "shortest_distance_across_A": 2.1, "contact_potential_eV": 2.39}, "standard_errors": {}, "definitions": {"work_of_separation_J_per_m2": "The energy to part the interface into two relaxed slabs, with the film still strained.", "shortest_distance_across_A": "The shortest distance between an atom of the substrate and one of the film.", "contact_potential_eV": "The film's work function less the substrate's, on the bare faces that join."}, "search": ["the learned potential PET-MAD, with D3's dispersion, relaxed 32 placings, and has a work of separation of 3.66 J/m² for this one", "SmRh ends, before relaxing and in one cell of its face, in SmRh, SmRh at 2.5 Å", "RuO₂ ends, before relaxing and in one cell of its face, in O, Ru at 0.9 Å, O at 1.7 Å, O at 2.2 Å", "the potential has no spin, and was given Y in place of Sm"], "other_endings": [], "bonding": "shortest distance across 2.10 Å (O–Rh, the film's atom first); contacts within 1.17 times their covalent radii and 0.7 Å of both atoms' shortest: O–Rh 7.8 per nm² at 2.10–2.20 Å, O–Sm 15.7 per nm² at 2.24–2.45 Å, Ru–Sm 7.8 per nm² at 2.75–2.91 Å, Ru–Rh 2.0 per nm² at 2.79 Å", "structure": {"cell_A": [[3.468, 4.905, 0.0], [-6.936, 4.905, 0.0], [0.0, 0.0, 38.4]], "symbols": "Sm Rh Sm Rh Sm Rh Sm Rh Sm Rh Sm Rh Sm Rh Sm Rh Sm Rh Sm Rh Sm Rh Sm Rh Sm Rh Sm Rh Sm Rh O Ru O O Ru O O Ru O O Ru O O Ru O O Ru O O Ru O O Ru O O Ru O O Ru O O Ru O O Ru O O Ru O O Ru O O Ru O O Ru O O Ru O O Ru O O Ru O O Ru O O Ru O O Ru O O Ru O O Ru O", "substrate_atoms": 30, "positions_from_the_learned_potential_A": [[-3.47, 4.9, 6.92], [-1.73, 7.35, 7.15], [-3.46, 7.36, 9.31], [-1.73, 4.9, 9.23], [-3.47, 4.9, 11.66], [-1.73, 7.36, 11.66], [-3.51, 7.43, 14.01], [-1.69, 4.89, 13.97], [-3.55, 4.92, 16.18], [-1.66, 7.24, 16.0], [-6.93, 4.9, 6.92], [-5.2, 7.35, 7.15], [0.0, 2.45, 9.31], [-5.2, 4.9, 9.23], [0.0, 0.0, 11.66], [1.73, 2.45, 11.66], [0.05, 2.43, 14.11], [-5.27, 4.88, 13.91], [-3.48, 9.71, 16.89], [1.73, 2.54, 16.51], [0.0, 4.9, 6.92], [-1.73, 2.44, 7.15], [-3.46, 2.45, 9.31], [1.73, 4.9, 9.23], [0.0, 4.9, 11.66], [-1.73, 2.45, 11.66], [0.03, 7.29, 13.92], [1.74, 4.92, 14.09], [-0.15, 4.94, 16.69], [-1.8, 2.42, 16.05], [-5.97, 6.0, 31.48], [-4.6, 6.87, 30.54], [-4.65, 5.07, 29.7], [1.41, 2.63, 29.04], [-0.2, 1.93, 28.18], [-3.53, 6.12, 27.29], [0.8, 1.22, 26.69], [-4.56, 6.84, 25.81], [-4.74, 5.14, 24.88], [1.33, 2.69, 24.38], [-0.24, 1.94, 23.46], [-3.54, 6.13, 22.59], [0.77, 1.22, 21.99], [-4.55, 6.79, 21.11], [-4.63, 5.04, 20.25], [1.32, 2.53, 19.65], [-0.29, 2.16, 18.62], [-3.8, 6.3, 17.84], [-2.5, 3.55, 31.48], [-1.13, 4.42, 30.54], [-1.19, 2.62, 29.7], [-2.06, 5.08, 29.04], [-3.67, 4.38, 28.18], [-0.07, 3.67, 27.29], [-2.67, 3.67, 26.69], [-1.09, 4.39, 25.81], [-1.27, 2.69, 24.88], [-2.14, 5.14, 24.38], [-3.7, 4.4, 23.45], [-0.06, 3.67, 22.59], [-2.67, 3.68, 21.96], [-1.04, 4.41, 21.13], [-1.25, 2.66, 20.23], [-2.03, 5.21, 19.69], [-3.52, 4.42, 18.82], [-2.02, 3.94, 17.45], [-4.23, 8.45, 31.48], [-2.86, 9.33, 30.54], [-2.92, 7.53, 29.7], [3.14, 5.08, 29.04], [1.53, 4.38, 28.18], [-1.8, 8.57, 27.29], [2.53, 3.67, 26.69], [-2.82, 9.29, 25.81], [-3.01, 7.6, 24.88], [3.06, 5.14, 24.38], [1.52, 4.4, 23.45], [-1.83, 8.6, 22.56], [2.52, 3.68, 21.93], [-2.82, 9.32, 21.04], [-2.97, 7.57, 20.24], [-0.18, 0.2, 19.26], [1.47, 4.15, 18.8], [-5.12, 3.73, 17.57], [-0.76, 6.0, 31.48], [0.61, 6.87, 30.54], [0.55, 5.07, 29.7], [-0.32, 7.53, 29.04], [-1.94, 6.83, 28.18], [1.67, 6.12, 27.29], [-0.94, 6.12, 26.69], [0.65, 6.84, 25.81], [0.46, 5.14, 24.88], [-0.4, 7.59, 24.38], [-1.97, 6.87, 23.46], [1.65, 6.13, 22.58], [-0.93, 6.15, 22.01], [0.65, 6.83, 21.07], [0.59, 5.07, 20.24], [-0.32, 7.52, 19.51], [-1.99, 6.9, 18.7], [1.64, 5.99, 17.66]], "relaxed_positions_A": [[-3.47, 4.9, 6.92], [-1.73, 7.35, 7.15], [-3.46, 7.36, 9.31], [-1.73, 4.9, 9.23], [-3.47, 4.9, 11.66], [-1.73, 7.36, 11.66], [-3.53, 7.44, 14.13], [-1.7, 4.87, 14.03], [-3.52, 4.86, 16.35], [-1.67, 7.17, 16.14], [-6.93, 4.9, 6.92], [-5.2, 7.35, 7.15], [0.0, 2.45, 9.31], [-5.2, 4.9, 9.23], [0.0, 0.0, 11.66], [1.73, 2.45, 11.66], [0.07, 2.41, 14.22], [-5.25, 4.86, 13.99], [-3.47, 9.72, 17.08], [1.79, 2.51, 16.78], [0.0, 4.9, 6.92], [-1.73, 2.44, 7.15], [-3.46, 2.45, 9.31], [1.73, 4.9, 9.23], [0.0, 4.9, 11.66], [-1.73, 2.45, 11.66], [0.02, 7.29, 13.98], [1.73, 4.92, 14.17], [-0.14, 4.89, 16.84], [-1.8, 2.37, 16.16], [-6.02, 5.97, 31.69], [-4.65, 6.84, 30.75], [-4.71, 5.04, 29.91], [1.35, 2.59, 29.25], [-0.26, 1.89, 28.39], [-3.59, 6.09, 27.5], [0.74, 1.18, 26.9], [-4.61, 6.81, 26.02], [-4.8, 5.11, 25.09], [1.27, 2.65, 24.59], [-0.3, 1.92, 23.68], [-3.62, 6.12, 22.77], [0.7, 1.2, 22.2], [-4.64, 6.78, 21.3], [-4.71, 5.02, 20.42], [1.22, 2.52, 19.83], [-0.45, 2.2, 18.81], [-3.82, 6.24, 18.09], [-2.56, 3.52, 31.69], [-1.19, 4.39, 30.75], [-1.24, 2.59, 29.91], [-2.11, 5.05, 29.25], [-3.73, 4.35, 28.39], [-0.12, 3.64, 27.5], [-2.73, 3.64, 26.9], [-1.14, 4.36, 26.02], [-1.33, 2.66, 25.09], [-2.19, 5.11, 24.59], [-3.78, 4.38, 23.66], [-0.14, 3.65, 22.8], [-2.74, 3.66, 22.19], [-1.11, 4.38, 21.34], [-1.32, 2.64, 20.49], [-2.1, 5.18, 19.93], [-3.55, 4.34, 19.05], [-1.92, 3.77, 17.75], [-4.29, 8.42, 31.69], [-2.92, 9.29, 30.75], [-2.98, 7.49, 29.91], [3.09, 5.05, 29.25], [1.47, 4.35, 28.39], [-1.86, 8.54, 27.5], [2.48, 3.64, 26.9], [-2.88, 9.26, 26.02], [-3.06, 7.56, 25.09], [3.01, 5.11, 24.59], [1.45, 4.37, 23.66], [-1.9, 8.57, 22.75], [2.44, 3.67, 22.12], [-2.89, 9.3, 21.24], [-3.08, 7.57, 20.41], [-0.24, 0.25, 19.49], [1.42, 4.15, 19.01], [-5.11, 3.62, 17.75], [-0.82, 5.97, 31.69], [0.55, 6.84, 30.75], [0.49, 5.04, 29.91], [-0.38, 7.5, 29.25], [-1.99, 6.8, 28.39], [1.61, 6.09, 27.5], [-0.99, 6.09, 26.9], [0.59, 6.81, 26.02], [0.41, 5.11, 25.09], [-0.46, 7.56, 24.59], [-2.04, 6.85, 23.66], [1.58, 6.1, 22.79], [-1.0, 6.13, 22.22], [0.59, 6.81, 21.31], [0.52, 5.05, 20.46], [-0.38, 7.47, 19.75], [-2.05, 6.87, 18.93], [1.55, 6.03, 17.86]], "largest_force_eV_per_A": 0.056}, "notes_on_the_results": {"known_limit": "Where our DFT code holds a lanthanide's 4f shell in the core, it uses pslibrary's PAW files with an added f projector. That projector was set by agreement with VASP, so a repeat in VASP isn't wholly independent. ", "warnings": ["The joined cell has rearranged, moving an atom of O in RuO₂ by 1.9 Å, and another search could end elsewhere."]}, "run_times": ["structure search with the learned potential PET-MAD and D3 (102 atoms): 262 s on 16 vCPUs (AMD EPYC).", "r²SCAN+rVV10 relaxation of a slab in our DFT code, 3 runs (30 to 102 atoms): 38 to 619 s each on 16 vCPUs (AMD EPYC, Intel Xeon).", "r²SCAN+rVV10 single point of a slab in our DFT code, 3 runs (30 to 102 atoms): 37 to 184 s each on 16 vCPUs (AMD EPYC, Intel Xeon)."]}